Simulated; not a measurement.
{"formula": "YZr2Ga2", "space_group": "P4/mbm", "property": "magnetic ground state among collinear orders", "method": {"name": "r²SCAN", "program": "dft", "known_error": "On metals with no moment on V to Ni or in an f shell in our tests, it told rightly whether a magnet has a net moment or is an antiferromagnet in 4 of 7, gave moments to 7 of 18 that have no magnetic order, and made weak magnets' moments several times too large. Its competing phases and elements may have used any of our builds. Put on one zero, their energies agreed within 0.13 meV per atom in nine of ten, but about one magnetic run in fifty ended in another state."}, "notes": ["The moments are spins alone, and a site's is that within a sphere whose radius is about 0.4 of its atom's shortest bond.", "The polarisation is averaged over about 0.1 eV."], "caution": "Some of these results are doubtful; see the notes after them.", "structure": {"cell": {"a": 7.525, "c": 3.776}, "sites": [["Y", "2a", 0, 0, 0], ["Zr", "4h", 0.1756, 0.6756, 0.5], ["Ga", "4g", 0.3804, 0.8804, 0]], "relaxed_in": "r²SCAN", "starting_structure": "a calculated one from the Alexandria database"}, "values": {"magnetic_order": "ferromagnetic", "kind_of_order_is_decided_in_this_method": false, "net_moment_μB_per_formula_unit": 1.18, "magnetisation_T": 0.13, "site_moments_μB": {"Y": 0.17, "Zr": 0.23}, "spin_polarisation_at_fermi_level_percent": 17, "list_of_orders": [{"order": "parallel spins", "energy_meV_per_magnetic_atom": 0}, {"order": "spins opposed in all of the Zr–Zr pairs at 3.78 Å and all at 3.93 Å (no moment on Y and 0.4 μB on Zr)", "energy_meV_per_magnetic_atom": 0.1}, {"order": "parallel spins (0.1 μB on Y and 0.3 μB on only half of the Zr)", "energy_meV_per_magnetic_atom": 1.0}, {"order": "spins opposed in none of the Zr–Zr pairs at 3.78 Å and all at 3.93 Å (no moment on Y)", "energy_meV_per_magnetic_atom": 1.6}]}, "ground_state": {"method": "r²SCAN", "program": "dft", "energy_above_hull_meV_per_atom": 101}, "notes_on_the_results": {"notes": ["By their coarse meshes of k-points, the list's energies can be several meV off.", "The magnetic order is undecided, since the lowest states are too close to rank with confidence. One of them has opposed spins and no net moment, and the values are for another. DFT often gives a metal weak moments that the real one lacks, so this one's may not be real.", "This is the lowest state found from 19 collinear starts. The list's distances and energies, per Y or Zr atom, are from rougher runs with fewer k-points, on the structure relaxed from parallel spins. With the two compared states relaxed and with the full k-points, the best other state lies 0.5 meV per Y or Zr atom higher. The list leaves out further states, from +4.5 up."]}}